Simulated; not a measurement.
{"formula": "Y6SbS4", "space_group": "Cmcm", "property": "relaxed structure and formation energy", "method": {"name": "r²SCAN", "program": "dft", "known_error": "On compounds other than oxides and halides in our tests, it missed measured formation enthalpies by 0.06 eV per atom and volumes by 1.6% on average. Its competing phases and elements may have used any of our builds. Put on one zero, their energies agreed within 0.13 meV per atom in nine of ten, but about one magnetic run in fifty ended in another state."}, "notes": ["A learned potential took the relaxation's first steps, and DFT finished it. No distortion of lower symmetry was looked for, except any that an order of spins or orbitals brings, so the crystal may be unstable against one.", "The values with spin–orbit coupling rest on a further run, with no atom moved. All the others leave it out.", "The hull is built from a list of measured and predicted phases of these elements, in the same method. Most of those were relaxed by a learned potential and then loosely by DFT, which in a few left the potential's cell as it was.", "In our tests the cohesive energies of 22 transition metals missed by 0.4 eV per atom on average, and a compound carries its elements' errors in proportion.", "The states at the Fermi level are averaged over about 0.1 eV.", "A label such as Y1 counts that element's sites, in the structure's order.", "The formation energy is relative to hcp Y (ferromagnetic in r²SCAN, unlike the real metal; the moments lower that metal by about 40 meV per Y atom), rhombohedral Sb and orthorhombic S₈.", "Our list of phases has no other structure of this formula, so none was compared."], "structure": {"cell": {"a": 3.996, "b": 12.855, "c": 19.992}, "sites": [["Y", "4a", 0, 0, 0], ["Y", "4c", 0, 0.1557, 0.25], ["Y", "8f", 0, 0.2703, 0.5903], ["Y", "8f", 0, 0.4561, 0.1595], ["Sb", "4c", 0, 0.8338, 0.25], ["S", "8f", 0, 0.0909, 0.1221], ["S", "8f", 0, 0.3601, 0.0374]], "relaxed_in": "r²SCAN", "before_relaxation": {"source": "a calculated one from the Alexandria database", "space_group": "Cmcm", "cell": {"a": 4.003, "b": 12.889, "c": 20.049}, "sites": [["Y", "4a", 0, 0, 0], ["Y", "4c", 0, 0.1552, 0.25], ["Y", "8f", 0, 0.2717, 0.5883], ["Y", "8f", 0, 0.4564, 0.1589], ["Sb", "4c", 0, 0.8345, 0.25], ["S", "8f", 0, 0.0912, 0.1224], ["S", "8f", 0, 0.3602, 0.0379]]}}, "values": {"formation_energy_eV_per_atom": -1.91, "energy_above_hull_meV_per_atom": 8, "cohesive_energy_eV_per_atom": 5.46, "band_gap_eV": 0.0, "states_at_fermi_level_per_eV_per_atom": 0.56, "unenhanced_sommerfeld_coefficient_mJ_per_K2_per_mol_of_atoms": 1.33, "density_g_per_cm3": 5.07, "volume_Å3_per_atom": 23.34, "magnetic_order": "none", "formation_energy_with_spin_orbit_eV_per_atom": -1.91, "band_gap_with_spin_orbit_eV": 0.0, "states_at_fermi_level_with_spin_orbit_per_eV_per_atom": 0.57, "dimensions_of_bonding": 3, "is_polar": false, "nearest_neighbours_Å": {"Y–S": 2.69, "Y–Sb": 3.04}, "neighbours": {"Y1": "6 S (2 at 2.71 and 4 at 2.79 Å) [YS₆ octahedron]", "Y2": "2 S at 2.69 Å (144° apart) and 2 Sb at 3.04 Å [YS₂Sb₂, with angles of 82, 103 and 144°]", "Y3": "5 S (2 at 2.75, 1 at 2.80 and 2 at 2.81 Å) and 1 Sb at 3.46 Å [YS₅ square pyramid]", "Y4": "3 S (1 at 2.73 and 2 at 2.75 Å), 2 Sb at 3.12 Å and 8 Y at 3.62 to 3.80 Å", "Sb": "8 Y (2 at 3.04, 4 at 3.12 and 2 at 3.46 Å) [1 more Y at 4.14 Å]", "S1": "6 Y (1 at 2.69, 1 at 2.71 and 4 at 2.75 Å)", "S2": "6 Y at 2.73 to 2.81 Å"}, "shortest_distances_of_other_pairs_Å": {"Sb–Sb": 4.0}, "lowest_mixture_of_other_formulas": [{"formula": "YS", "space_group": "Fm-3m", "share_of_atoms": 0.545, "formation_energy_eV_per_atom": -2.264, "structure_is_from": "the Materials Project"}, {"formula": "Y3SbS", "space_group": "Cmcm", "share_of_atoms": 0.455, "formation_energy_eV_per_atom": -1.503, "structure_is_by_analogy": true}], "energy_above_that_mixture_meV_per_atom": 8}, "notes_on_the_results": {"notes": ["Through its 2 to 6 S, each Y shares edges with 0 to 12 Y, and corners with 6 to 10 Y (Y–S–Y 86 to 177°). That count leaves out Sb.", "The relaxed crystal is itself among the listed phases, one from Alexandria.", "No lower state came from starting with parallel or opposed spins."]}, "run_times": {"relaxation_and_ground_state": ["The learned potential PET-MAD, first guess at the structure, which DFT may not use (22 atoms): 23 s on 4 vCPUs (AMD EPYC).", "r²SCAN single point, 14 runs: from 29 s (22 atoms, 96 k-points, light settings) to 4.3 min (44 atoms, 48 k-points, spin-polarised, light settings) on 4 vCPUs, summing to 23 min.", "r²SCAN relaxation (22 atoms, 80 k-points, 6 steps): 34 s on 16 vCPUs (Intel Xeon).", "r²SCAN relaxation (22 atoms, 216 k-points, 4 steps): 2.3 min on 4 vCPUs (Intel Xeon Platinum 8488C).", "r²SCAN single point with band energies (22 atoms, 80 k-points, bands at 112 k-points): 1.8 min on 4 vCPUs (Intel Xeon 6975P-C).", "r²SCAN single point with density of states (22 atoms, 54 k-points, 432-point k-mesh for the density of states): 1.9 min on 4 vCPUs (Intel Xeon Platinum 8259CL).", "r²SCAN+SOC single point with density of states (22 atoms, 54 k-points, 432-point k-mesh for the density of states): 48 s on 16 vCPUs (AMD EPYC).", "Together these used 2.3 vCPU-hours."]}}